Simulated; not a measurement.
{"formula": "La2Zn2O5", "space_group": "Pnma", "property": "point defect", "of": {"defect": "interstitial Zn"}, "method": {"name": "r²SCAN supercell at one k-point, searched from several starting structures in PBEsol, relaxed in VASP, given its energies by single points in our DFT code, corrected for its size, and set against HSE06's band edges", "program": "VASP 6.6.1 for the supercells' structures, with our DFT code for their energies, our DFT code for the band edges and the permittivity, and pydefect 0.10.1 for the correction", "known_error": "This sort of defect wasn't checked systematically, but donors' levels deeper than 0.1 eV were 0.4 eV from measured ones on average, and anion vacancies' 0.6 eV; formation energies were 0.5 eV off for Schottky and Frenkel pairs, nearly all in halides, and a like calculation of neutral oxygen vacancies was 0.8 eV off. All those tests but the oxygen vacancies' had VASP's energies for the supercells, and not our DFT code's. The cells weren't relaxed again in our DFT code, which would usually change the energies only slightly."}, "notes": ["Charges from +2 to 0 were calculated, in a supercell of 144 atoms whose images lie 11.4 Å apart. There, at one mean-value k-point, away from Γ, VASP relaxed seven defect structures with PBEsol, and then, with r²SCAN, the best at each charge that the defect held. A relaxation stops, often at its first step in the second functional, once it is predicted to gain under 4 meV more in the first or 8 meV in the second, and that gain is counted. One that runs out of steps may have up to 50 meV left. The size correction (after Kumagai and Oba) uses a static permittivity of 23 to 27 by axis.", "Only its likeliest places were calculated, so a lower one may have been missed. Only the nearest neighbours are listed, so longer bonds may be left out. HSE06 often makes so wide a gap too narrow, by a few tenths of an eV or, in the widest, by over 2 eV, so levels may lie further from one edge or both than is given, and one just inside the true gap may be missed. The edges' error also passes into the formation energies of charged states, and of those with a shallow or localised carrier.", "The remaining notes are on the crystal's structure and ground state.", "The gap of an oxide of Zn, Cd, In or tetravalent Sn in r²SCAN is often half the real one."], "caution": "Some of these results are doubtful; see the notes after them.", "values": {"host_band_gap_eV": 3.4, "stable_charges": [2, 0], "further_charges_may_be_stable": true, "transition_levels": [{"charges": "+2/0", "above_valence_band_eV": 2.33, "below_conduction_band_eV": 1.07}], "formation_energy_with_fermi_level_at_valence_band_top_eV": {"+2": -1.43, "0": 3.22}, "formation_energy_with_fermi_level_in_mid_gap_eV": 1.96, "growth_for_these_energies": {"favours_the_defect": "most", "chemical_potentials_from_elements_at_0_K_eV": {"Zn": 0.0}, "in_equilibrium_with": ["the phases into which the crystal would decompose, in its place", "elemental Zn"]}, "opposite_growth": {"chemical_potentials_from_elements_at_0_K_eV": {"Zn": -2.17}, "in_equilibrium_with": ["the phases into which the crystal would decompose, in its place", "O₂ gas at 1000 K and 1 bar", "solid ZnO from the Materials Project"], "adds_to_formation_energy_eV": 2.17}}, "structure": {"cell": {"a": 5.545, "b": 15.868, "c": 5.682}, "sites": [["La", "8d", 0.0288, 0.1133, 0.4882], ["Zn", "4a", 0, 0, 0], ["Zn", "4c", 0.0439, 0.25, 0.9487], ["O", "4c", 0.399, 0.25, 0.8775], ["O", "8d", 0.0353, 0.6415, 0.9189], ["O", "8d", 0.2143, 0.5174, 0.2878]], "relaxed_in": "r²SCAN", "starting_structure": "a calculated one from the Alexandria database"}, "ground_state": {"method": "r²SCAN", "program": "our DFT code", "energy_above_hull_meV_per_atom": 52, "magnetic_order": "none"}, "notes_on_the_results": {"notes": ["Aligned by the mean electrostatic potential, HSE06's valence-band top lies 0.85 eV below r²SCAN's, and its conduction-band bottom 0.28 eV above r²SCAN's, whose gap is 2.26 eV with the supercell's settings. Unless it is said below, a deep level stays put while those edges move, so its depth changes by that edge's shift.", "The formation energies and levels are from single points in our DFT code with r²SCAN, at the same k-point, on the structures that VASP relaxed: the perfect cell's and the defect's at charges of +2, +1 and 0, and also as the trapped electron distorts it. The elements' energies are our DFT code's too, as the chemical potentials are. The structures, the spins, the orbitals that decide which states count and the relaxation that follows a capture are VASP's. So are r²SCAN's own gap and band edges above.", "The level (+2/0) takes more than one electron at once, but there the charge +1 lies 0.08 eV higher with its electron self-trapped (and its self-interaction taken out), so near that a negative U isn't shown.", "At a charge of +2, it has 5 O at 2.05 to 2.18 Å and 1 Zn at 2.43 Å. At a charge of 0, it has 3 O at 2.07 to 2.35 Å and 2 Zn at 2.40 to 2.44 Å.", "These energies put the crystal 52 meV per atom above its competing phases of other formulas, so it is taken as level with them, which narrows the chemical potentials' range or fixes them.", "The following capture's numbers are only for information, and aren't settled, since one of its two states is never stable. At a charge of +1 the defect can capture a hole from the valence-band top, which frees 2.41 eV. The atoms then move, by 13.6 amu^½ Å in mass-weighted distance, and give 1.58 eV to phonons, so the emission peaks at 0.83 eV. Of that relaxation, 0.33 eV is the correction for the cell's size, mostly for the ions' polarisation beyond it. The motion and its forces are only those within the cell. By the forces that set off that motion, the phonons' mean energy is 40 meV, and so the Huang–Rhys factor is 40. That makes the band 0.59 eV wide at half its height in the cold, and 0.73 eV at 300 K. The two states' parabolas cross 0.11 eV up, which is the classical barrier to capture without light. Any error in HSE06's gap passes into these energies. This capture is at the level (+2/+1), 2.41 eV above the valence-band top and 0.99 eV below the conduction-band bottom. That isn't among the levels above, since the state at a charge of +1 misses being stable by 0.08 eV where it comes nearest. In that state the electron traps itself. 30% of its orbital is on one Zn, with 36% in all on five O and 8% on another Zn nearby. The first Zn's 5 bonds to O, of 2.05 to 2.18 Å, change by between −0.05 and +1.08 Å. The Zn moves 0.80 Å relative to those neighbours.", "No run was made at a negative charge, since the search stops where PBEsol shows no level of the defect's own for more electrons, so such a state isn't ruled out.", "With the Fermi level at the valence-band top, the formation energy is 0.98 eV at a charge of +1. By these runs that charge is never stable.", "O₂ is taken as no richer than at 1000 K and 1 bar, and all else is at 0 K. With the Fermi level less than 0.72 eV above the valence-band top its energy is below zero, so it would form until it had pushed the Fermi level back. No growth is in equilibrium with so unstable a crystal. Its own atoms' chemical potentials are on average 0.05 eV higher than those that are used, and one element's may be many times that, which would shift the formation energies, but not the levels."]}, "run_times": {"this_property": ["Our DFT code, r²SCAN single point (36 atoms, 18 k-points): 64 s on 4 vCPUs (AMD EPYC 7R43).", "Our DFT code, HSE06 single point (36 atoms, 18 k-points): 6.5 min on 16 vCPUs (AMD EPYC).", "Our DFT code, r²SCAN single point with band energies (36 atoms, 36 k-points, bands at 4 k-points): 33 s on 4 vCPUs (Intel Xeon 6975P-C).", "Our DFT code, r²SCAN DFPT Γ-point phonons, permittivity and Born charges with their ground state (36 atoms, 32 k-points, further k-points of its own for the field's response): 10 s on one H100 GPU.", "pydefect, finite-size charge corrections, 13 runs: 2 to 19 s each on 4 vCPUs, summing to 59 s.", "Our DFT code, r²SCAN single point, 5 runs (1 k-point): from 52 s (144 atoms) to 6.3 min (145 atoms, spin-polarised, charged cell) on 4 vCPUs (Intel Xeon), summing to 17 min.", "Our DFT code, r²SCAN single point with band energies (36 atoms, 36 k-points, bands at 14 k-points): 28 s on 4 vCPUs (Intel Xeon).", "Its runs, timed or not, include those on the perfect crystal, and any on an element, but not those behind its hull of competing phases."]}}